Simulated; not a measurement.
{"material": "amorphous Al₀.₆B₀.₄O₁.₅ on Si", "family": "amorphous insulators on silicon, germanium and other cubic channels", "design": {"channel": "Si", "host": "Al", "guest": "B", "share": 0.4, "nitrogen": 0}, "what": "one periodic stack of amorphous Al₀.₆B₀.₄O₁.₅ and Si(001), with two interfaces", "formula": "Al34B22O100Si88", "method": "A stack is periodic, with two abrupt interfaces on Si(001), and has no native oxide, interlayer, hydrogen or fixed charge. The insulator has just enough extra anions to take the electrons of the faces' cut bonds. The insulator was melted and quenched between the faces by the learned potential PET-MAD, with every mass set to 25 u, under restraints that keep the channel whole, its back bonds free of anions, the anions apart and the film unpolarised. Then r²SCAN relaxed it for up to about eight steps at one k-point, with the channel's inner planes held, and lined up the two sides by the potentials at their atoms. The insulator's edges are medians over 6 cells of the glass alone, which PET-MAD quenched and r²SCAN relaxed. They are from PBE0 with 1/ε∞ of exact exchange, in one snapshot of PET-MAD's zero-point and 300 K vibrations. The channel's edges are HSE06's at r²SCAN's lattice, with the valence edge raised as spin–orbit coupling raises r²SCAN's. The code is our DFT code, but for the channel's lattice and spin–orbit shift and the glass's ε∞, which are VASP's.", "check_against_measurements": {"summary": "This method failed its check, against internal photoemission from one group on 12 channels and photoemission from seven groups on silicon. Between channels, a change in the insulator's conduction edge over the channel's valence edge was 0.68 eV off (root mean square), where 0.5 was allowed and predicting no change gives 0.70. A change of insulator was 0.69 eV off for electrons, against 0.64, and 0.87 for holes, against 0.92. Without silica, both were about twice as far off as predicting no change. Against internal photoemission, the conduction edges of insulators other than silica lay 0.5 eV too low on silicon, on average, and 0.5 eV too high on germanium. Barriers for holes were 0.7 eV too high on average, and Al₂O₃'s and HfO₂'s on silicon 0.9 to 2.3 eV too high. Nine of the alloy channels weren't compared, SiGe among them. The channel's gap, which the barrier for electrons subtracts, is unchecked, as are the density, the permittivity and the bonds.", "properties": {}}, "caveats": ["The potential feels no long-range field, and it sets where the ions near the interface end up, and so the interface's dipole. Melting eight pairs again in r²SCAN moved their mean barriers by up to 0.7 eV, and the standard errors leave that out.", "A stack has a gap if r²SCAN gives it over 0.3 eV at its one k-point. The others are averaged in, and the mean is unsound if they are the majority.", "By our own rule, a cell is partly crystallised if its cations' strongest Bragg peak is over half a perfect crystal's. Glassy ones have 0.15 to 0.4 of it, and some lie between.", "The hybrid's gaps of these glasses can miss those of real films by about 2 eV either way. Silica's is 9.9 eV against a measured 8.9 (Afanas'ev and Stesmans, 2000)."], "why_null": "On silicon, melts by this potential put the conduction edges of Al₂O₃, AlN and ZrO₂ 0.9 to 1.7 eV below those from internal photoemission, so such melts' barriers are left null where the cations are mostly Al or mostly Zr.", "against_photoemission": "This very pair wasn't compared. In the check's Al₂O₃ on Si, the insulator's conduction edge over the channel's valence edge is 1.37 eV below the median of 4 series of measurements (whose values span 0.6 eV), and the barrier for holes is 1.87 eV above the median of 6 series of measurements (whose values span 1.0 eV). This design may miss by another amount.", "this_stack": {"electron_barrier_ev": null, "hole_barrier_ev": null, "r2scan_gap_at_one_k_point_ev": 1.215}, "mean_of_all_stacks": {"electron_barrier_ev": null, "hole_barrier_ev": null, "percent_with_a_gap": 90.0}, "partly_crystallised": false, "strongest_bragg_peak_of_the_cations": 0.228, "mean_atom_of_the_channel_faces": {"bonds_to_insulator_anions": 2.0, "bonds_to_insulator_cations": 0.062, "bonds_along_the_face": 0.0, "share_with_under_four_bonds": 0.0}, "largest_force_left_ev_angstrom": 0.084, "quench_ps": 13.8, "structure_from_learned_potential": {"lattice_angstrom": [[10.88, 0.0, 0.0], [0.0, 10.88, 0.0], [0.0, 0.0, 32.369]], "sites_fractional": [["Si", 0.9678, 0.9784, 0.419], ["Si", 0.2642, 0.2798, 0.4192], ["Si", 0.9924, 0.4752, 0.4253], ["Si", 0.2638, 0.7681, 0.4207], ["Si", 0.4669, 0.9762, 0.4189], ["Si", 0.7812, 0.2677, 0.4202], ["Si", 0.4838, 0.47, 0.4186], ["Si", 0.7587, 0.7743, 0.4251], ["Si", 0.1269, 0.3836, 0.3762], ["Si", 0.3665, 0.1261, 0.3792], ["Si", 0.1209, 0.8749, 0.3797], ["Si", 0.3753, 0.6225, 0.3799], ["Si", 0.6323, 0.3718, 0.378], ["Si", 0.8705, 0.1207, 0.3761], ["Si", 0.6217, 0.8758, 0.3794], ["Si", 0.8678, 0.6195, 0.3852], ["Si", 0.001, 0.2499, 0.3364], ["Si", 0.2446, 0.0002, 0.3365], ["Si", 0.9963, 0.7434, 0.3391], ["Si", 0.252, 0.5056, 0.3352], ["Si", 0.5013, 0.2452, 0.3372], ["Si", 0.7436, 0.9982, 0.3355], ["Si", 0.5002, 0.7476, 0.3371], ["Si", 0.7509, 0.5028, 0.337], ["Si", 0.125, 0.125, 0.2941], ["Si", 0.375, 0.375, 0.2941], ["Si", 0.125, 0.625, 0.2941], ["Si", 0.375, 0.875, 0.2941], ["Si", 0.625, 0.125, 0.2941], ["Si", 0.875, 0.375, 0.2941], ["Si", 0.625, 0.625, 0.2941], ["Si", 0.875, 0.875, 0.2941], ["Si", 0.0, 0.0, 0.2521], ["Si", 0.25, 0.25, 0.2521], ["Si", 0.0, 0.5, 0.2521], ["Si", 0.25, 0.75, 0.2521], ["Si", 0.5, 0.0, 0.2521], ["Si", 0.75, 0.25, 0.2521], ["Si", 0.5, 0.5, 0.2521], ["Si", 0.75, 0.75, 0.2521], ["Si", 0.125, 0.375, 0.2101], ["Si", 0.375, 0.125, 0.2101], ["Si", 0.125, 0.875, 0.2101], ["Si", 0.375, 0.625, 0.2101], ["Si", 0.625, 0.375, 0.2101], ["Si", 0.875, 0.125, 0.2101], ["Si", 0.625, 0.875, 0.2101], ["Si", 0.875, 0.625, 0.2101], ["Si", 0.0, 0.25, 0.1681], ["Si", 0.25, 0.0, 0.1681], ["Si", 0.0, 0.75, 0.1681], ["Si", 0.25, 0.5, 0.1681], ["Si", 0.5, 0.25, 0.1681], ["Si", 0.75, 0.0, 0.1681], ["Si", 0.5, 0.75, 0.1681], ["Si", 0.75, 0.5, 0.1681], ["Si", 0.125, 0.125, 0.126], ["Si", 0.375, 0.375, 0.126], ["Si", 0.125, 0.625, 0.126], ["Si", 0.375, 0.875, 0.126], ["Si", 0.625, 0.125, 0.126], ["Si", 0.875, 0.375, 0.126], ["Si", 0.625, 0.625, 0.126], ["Si", 0.875, 0.875, 0.126], ["Si", 0.0056, 0.9947, 0.086], ["Si", 0.2487, 0.2513, 0.0836], ["Si", 0.0025, 0.4981, 0.0821], ["Si", 0.2537, 0.746, 0.0834], ["Si", 0.5017, 0.9974, 0.0827], ["Si", 0.7522, 0.2496, 0.0837], ["Si", 0.5066, 0.4967, 0.0848], ["Si", 0.7459, 0.7515, 0.0839], ["Si", 0.128, 0.3735, 0.0379], ["Si", 0.376, 0.1249, 0.0427], ["Si", 0.1309, 0.8751, 0.0427], ["Si", 0.3808, 0.6171, 0.0429], ["Si", 0.6364, 0.3804, 0.0412], ["Si", 0.8842, 0.1219, 0.0455], ["Si", 0.621, 0.8702, 0.038], ["Si", 0.8714, 0.6261, 0.0432], ["Si", 0.0222, 0.2198, 0.9999], ["Si", 0.2356, 0.0179, 0.0001], ["Si", 0.985, 0.7649, 0.0045], ["Si", 0.2857, 0.472, 0.9983], ["Si", 0.4921, 0.2665, 0.0045], ["Si", 0.7802, 0.9795, 0.0051], ["Si", 0.5156, 0.7166, 0.9967], ["Si", 0.7411, 0.524, 0.9956], ["O", 0.291, 0.1917, 0.8436], ["B", 0.0978, 0.1256, 0.6895], ["O", 0.2517, 0.0169, 0.7915], ["O", 0.7412, 0.2098, 0.6809], ["Al", 0.9673, 0.7488, 0.6552], ["Al", 0.3641, 0.3368, 0.8414], ["O", 0.714, 0.2351, 0.4631], ["O", 0.9733, 0.1402, 0.6894], ["O", 0.262, 0.5355, 0.9539], ["B", 0.3862, 0.5693, 0.5359], ["O", 0.0886, 0.7797, 0.6986], ["B", 0.6765, 0.7578, 0.8892], ["O", 0.6114, 0.9057, 0.574], ["O", 0.0077, 0.9054, 0.521], ["O", 0.296, 0.4041, 0.7063], ["Al", 0.6001, 0.627, 0.4924], ["O", 0.5683, 0.2047, 0.9681], ["Al", 0.3438, 0.6427, 0.9259], ["Al", 0.9798, 0.3003, 0.5636], ["Al", 0.3984, 0.303, 0.7347], ["O", 0.4079, 0.4919, 0.57], ["Al", 0.6569, 0.1368, 0.9314], ["O", 0.6529, 0.9742, 0.8151], ["O", 0.1286, 0.1179, 0.9878], ["B", 0.7598, 0.6117, 0.7682], ["O", 0.9993, 0.9589, 0.8375], ["Al", 0.8171, 0.5283, 0.8997], ["O", 0.9216, 0.3332, 0.4404], ["O", 0.3801, 0.9395, 0.8688], ["O", 0.9955, 0.8515, 0.9027], ["Al", 0.9223, 0.22, 0.9079], ["Al", 0.6645, 0.2938, 0.8594], ["O", 0.0406, 0.7776, 0.6089], ["O", 0.5609, 0.5161, 0.4571], ["O", 0.2603, 0.8098, 0.7431], ["O", 0.9974, 0.0658, 0.4597], ["Al", 0.0595, 0.7051, 0.9135], ["Al", 0.7181, 0.1041, 0.789], ["O", 0.3498, 0.3333, 0.787], ["O", 0.799, 0.8257, 0.629], ["O", 0.2229, 0.7418, 0.9076], ["O", 0.5426, 0.3337, 0.7166], ["O", 0.1165, 0.3664, 0.565], ["O", 0.4469, 0.7366, 0.9523], ["Al", 0.576, 0.5254, 0.8608], ["B", 0.9683, 0.2258, 0.7864], ["O", 0.7569, 0.2304, 0.9012], ["O", 0.3695, 0.8693, 0.4318], ["O", 0.7229, 0.0001, 0.6673], ["Al", 0.8651, 0.926, 0.9284], ["O", 0.2633, 0.652, 0.691], ["B", 0.9194, 0.4792, 0.6662], ["O", 0.8939, 0.1188, 0.7981], ["O", 0.9741, 0.1975, 0.5213], ["O", 0.4916, 0.5271, 0.6606], ["O", 0.1782, 0.1993, 0.6711], ["O", 0.929, 0.5988, 0.6649], ["O", 0.1605, 0.9895, 0.8835], ["B", 0.7235, 0.092, 0.6974], ["Al", 0.5445, 0.962, 0.8596], ["O", 0.7727, 0.0489, 0.4958], ["B", 0.9647, 0.8004, 0.5364], ["O", 0.7523, 0.7185, 0.7901], ["B", 0.0279, 0.9681, 0.8798], ["B", 0.4999, 0.067, 0.5021], ["O", 0.8594, 0.4089, 0.556], ["Al", 0.0155, 0.9139, 0.7202], ["O", 0.8891, 0.8786, 0.9845], ["O", 0.2002, 0.7212, 0.4621], ["O", 0.9839, 0.5745, 0.8888], ["O", 0.6559, 0.2264, 0.8128], ["O", 0.0337, 0.6898, 0.9656], ["O", 0.0576, 0.6991, 0.5404], ["O", 0.5883, 0.1506, 0.5152], ["B", 0.3802, 0.9399, 0.653], ["O", 0.1795, 0.2486, 0.4591], ["O", 0.5713, 0.327, 0.6263], ["Al", 0.288, 0.992, 0.7366], ["Al", 0.0281, 0.2226, 0.47], ["Al", 0.3641, 0.7227, 0.7765], ["O", 0.5451, 0.5643, 0.8097], ["B", 0.5487, 0.5708, 0.7682], ["O", 0.4902, 0.137, 0.6025], ["O", 0.09, 0.2139, 0.7839], ["O", 0.4635, 0.6487, 0.5193], ["O", 0.7032, 0.1795, 0.5956], ["Al", 0.2741, 0.8991, 0.9104], ["O", 0.0043, 0.318, 0.8769], ["O", 0.7564, 0.0311, 0.9572], ["O", 0.9488, 0.2565, 0.9594], ["O", 0.2855, 0.3985, 0.6253], ["O", 0.6291, 0.6224, 0.9873], ["O", 0.851, 0.029, 0.5732], ["O", 0.5091, 0.3683, 0.865], ["Al", 0.1411, 0.6213, 0.4973], ["B", 0.9319, 0.4515, 0.7839], ["O", 0.0271, 0.482, 0.808], ["O", 0.7088, 0.0688, 0.7371], ["O", 0.3807, 0.9533, 0.6916], ["O", 0.8723, 0.8711, 0.4347], ["B", 0.6932, 0.141, 0.4913], ["O", 0.3322, 0.1545, 0.739], ["O", 0.6788, 0.6314, 0.8919], ["O", 0.5148, 0.0397, 0.4606], ["Al", 0.3804, 0.5458, 0.698], ["O", 0.9457, 0.0542, 0.9031], ["Al", 0.4451, 0.4362, 0.6202], ["O", 0.8086, 0.4112, 0.6664], ["B", 0.0932, 0.6919, 0.5846], ["O", 0.4848, 0.8194, 0.7839], ["Al", 0.8964, 0.2605, 0.663], ["O", 0.9013, 0.328, 0.7767], ["O", 0.2626, 0.5481, 0.5246], ["O", 0.6553, 0.5721, 0.7464], ["O", 0.3876, 0.3642, 0.9884], ["O", 0.4358, 0.5934, 0.7479], ["O", 0.849, 0.7775, 0.548], ["O", 0.6889, 0.735, 0.4666], ["O", 0.1382, 0.0182, 0.7108], ["O", 0.0426, 0.5231, 0.4695], ["O", 0.1667, 0.6037, 0.5976], ["O", 0.8945, 0.8721, 0.6874], ["Al", 0.2675, 0.0323, 0.8445], ["B", 0.7969, 0.9023, 0.6617], ["Al", 0.7627, 0.8798, 0.5779], ["Al", 0.6474, 0.3533, 0.6777], ["O", 0.2901, 0.65, 0.818], ["O", 0.4192, 0.0159, 0.5277], ["B", 0.5856, 0.2091, 0.607], ["O", 0.2461, 0.4623, 0.8563], ["O", 0.2918, 0.9556, 0.9593], ["O", 0.5724, 0.0764, 0.8927], ["B", 0.2058, 0.7434, 0.7098], ["Al", 0.9199, 0.0376, 0.5157], ["B", 0.7807, 0.4812, 0.5416], ["Al", 0.2287, 0.4686, 0.5773], ["B", 0.957, 0.9998, 0.8017], ["O", 0.4117, 0.5906, 0.8782], ["O", 0.912, 0.2163, 0.6073], ["B", 0.817, 0.1358, 0.5922], ["O", 0.379, 0.9218, 0.6147], ["O", 0.7309, 0.4432, 0.8625], ["O", 0.6995, 0.5514, 0.5285], ["B", 0.3149, 0.5733, 0.8485], ["O", 0.9601, 0.9306, 0.7682], ["O", 0.8618, 0.5403, 0.7651], ["O", 0.7512, 0.8281, 0.911], ["Al", 0.482, 0.9924, 0.5768], ["Al", 0.249, 0.1924, 0.7863], ["O", 0.3762, 0.3721, 0.4333], ["Al", 0.6309, 0.8141, 0.8032], ["O", 0.0179, 0.3909, 0.6658], ["Al", 0.067, 0.4505, 0.858], ["Al", 0.1897, 0.357, 0.6667], ["O", 0.5939, 0.8032, 0.8604], ["O", 0.8016, 0.4906, 0.9516]]}, "structure_after_r2scan": {"lattice_angstrom": [[10.88, 0.0, 0.0], [0.0, 10.88, 0.0], [0.0, 0.0, 32.369]], "sites_fractional": [["Si", 0.9669, 0.9787, 0.4179], ["Si", 0.264, 0.2804, 0.4184], ["Si", 0.9922, 0.4762, 0.424], ["Si", 0.2641, 0.7674, 0.4192], ["Si", 0.4669, 0.9745, 0.4183], ["Si", 0.7804, 0.2673, 0.4192], ["Si", 0.4839, 0.4693, 0.418], ["Si", 0.7596, 0.7742, 0.4239], ["Si", 0.1273, 0.3841, 0.3756], ["Si", 0.3666, 0.1254, 0.3795], ["Si", 0.1212, 0.8757, 0.3793], ["Si", 0.3758, 0.6217, 0.3796], ["Si", 0.6321, 0.3722, 0.3774], ["Si", 0.8697, 0.1204, 0.3753], ["Si", 0.622, 0.876, 0.3791], ["Si", 0.8677, 0.6196, 0.3848], ["Si", 0.0008, 0.2504, 0.336], ["Si", 0.2454, 0.0004, 0.3362], ["Si", 0.9965, 0.744, 0.3387], ["Si", 0.2528, 0.5057, 0.3347], ["Si", 0.5008, 0.2446, 0.337], ["Si", 0.7432, 0.9975, 0.3348], ["Si", 0.5, 0.7474, 0.3368], ["Si", 0.7511, 0.5025, 0.3365], ["Si", 0.125, 0.125, 0.2941], ["Si", 0.375, 0.375, 0.2941], ["Si", 0.125, 0.625, 0.2941], ["Si", 0.375, 0.875, 0.2941], ["Si", 0.625, 0.125, 0.2941], ["Si", 0.875, 0.375, 0.2941], ["Si", 0.625, 0.625, 0.2941], ["Si", 0.875, 0.875, 0.2941], ["Si", 0.0, 0.0, 0.2521], ["Si", 0.25, 0.25, 0.2521], ["Si", 0.0, 0.5, 0.2521], ["Si", 0.25, 0.75, 0.2521], ["Si", 0.5, 0.0, 0.2521], ["Si", 0.75, 0.25, 0.2521], ["Si", 0.5, 0.5, 0.2521], ["Si", 0.75, 0.75, 0.2521], ["Si", 0.125, 0.375, 0.2101], ["Si", 0.375, 0.125, 0.2101], ["Si", 0.125, 0.875, 0.2101], ["Si", 0.375, 0.625, 0.2101], ["Si", 0.625, 0.375, 0.2101], ["Si", 0.875, 0.125, 0.2101], ["Si", 0.625, 0.875, 0.2101], ["Si", 0.875, 0.625, 0.2101], ["Si", 0.0, 0.25, 0.1681], ["Si", 0.25, 0.0, 0.1681], ["Si", 0.0, 0.75, 0.1681], ["Si", 0.25, 0.5, 0.1681], ["Si", 0.5, 0.25, 0.1681], ["Si", 0.75, 0.0, 0.1681], ["Si", 0.5, 0.75, 0.1681], ["Si", 0.75, 0.5, 0.1681], ["Si", 0.125, 0.125, 0.126], ["Si", 0.375, 0.375, 0.126], ["Si", 0.125, 0.625, 0.126], ["Si", 0.375, 0.875, 0.126], ["Si", 0.625, 0.125, 0.126], ["Si", 0.875, 0.375, 0.126], ["Si", 0.625, 0.625, 0.126], ["Si", 0.875, 0.875, 0.126], ["Si", 0.004, 0.996, 0.0858], ["Si", 0.2488, 0.2519, 0.0839], ["Si", 0.0019, 0.4992, 0.0822], ["Si", 0.2528, 0.7468, 0.0835], ["Si", 0.501, 0.9985, 0.0829], ["Si", 0.7514, 0.2507, 0.0836], ["Si", 0.5063, 0.4974, 0.0844], ["Si", 0.7456, 0.7518, 0.0838], ["Si", 0.1286, 0.3756, 0.0383], ["Si", 0.3762, 0.1264, 0.0429], ["Si", 0.1306, 0.8764, 0.0426], ["Si", 0.3792, 0.6188, 0.0426], ["Si", 0.6358, 0.3805, 0.0403], ["Si", 0.8836, 0.1248, 0.0448], ["Si", 0.6196, 0.8715, 0.0379], ["Si", 0.871, 0.6272, 0.0427], ["Si", 0.0255, 0.2217, 0.0005], ["Si", 0.2356, 0.0203, 0.001], ["Si", 0.9844, 0.7678, 0.0046], ["Si", 0.2858, 0.4729, 0.9984], ["Si", 0.4898, 0.2675, 0.0041], ["Si", 0.7783, 0.9818, 0.0052], ["Si", 0.5141, 0.7186, 0.997], ["Si", 0.7381, 0.5275, 0.9957], ["O", 0.2847, 0.1972, 0.8437], ["B", 0.0905, 0.1337, 0.6903], ["O", 0.2535, 0.0206, 0.7922], ["O", 0.734, 0.2197, 0.678], ["Al", 0.9649, 0.7571, 0.6532], ["Al", 0.3586, 0.342, 0.8419], ["O", 0.714, 0.2356, 0.4626], ["O", 0.9666, 0.1513, 0.6894], ["O", 0.2601, 0.537, 0.9538], ["B", 0.3856, 0.5717, 0.535], ["O", 0.0903, 0.7831, 0.697], ["B", 0.6772, 0.7662, 0.8873], ["O", 0.614, 0.9044, 0.5752], ["O", 0.0089, 0.9097, 0.5204], ["O", 0.2916, 0.4103, 0.7066], ["Al", 0.6006, 0.6269, 0.4913], ["O", 0.5596, 0.2037, 0.9661], ["Al", 0.3421, 0.6449, 0.9265], ["Al", 0.9831, 0.3028, 0.5623], ["Al", 0.3942, 0.3074, 0.735], ["O", 0.4061, 0.4952, 0.5698], ["Al", 0.6597, 0.1442, 0.9316], ["O", 0.6496, 0.9855, 0.8122], ["O", 0.1297, 0.1193, 0.9869], ["B", 0.7572, 0.6185, 0.7671], ["O", 0.0008, 0.981, 0.838], ["Al", 0.8128, 0.5317, 0.8994], ["O", 0.9197, 0.3347, 0.4388], ["O", 0.3866, 0.9531, 0.8707], ["O", 0.993, 0.855, 0.9003], ["Al", 0.9272, 0.2264, 0.909], ["Al", 0.6577, 0.2856, 0.8615], ["O", 0.044, 0.7814, 0.6076], ["O", 0.5595, 0.5143, 0.4572], ["O", 0.2571, 0.8124, 0.7426], ["O", 0.9948, 0.0678, 0.4587], ["Al", 0.0585, 0.7098, 0.9125], ["Al", 0.7171, 0.1156, 0.7865], ["O", 0.3471, 0.3368, 0.7873], ["O", 0.8076, 0.8331, 0.6286], ["O", 0.2231, 0.7455, 0.9069], ["O", 0.5375, 0.3362, 0.7163], ["O", 0.1242, 0.359, 0.5649], ["O", 0.4448, 0.7409, 0.9523], ["Al", 0.5753, 0.5246, 0.8605], ["B", 0.9679, 0.2327, 0.7836], ["O", 0.7635, 0.2368, 0.9033], ["O", 0.3711, 0.8663, 0.4313], ["O", 0.7276, 0.009, 0.6654], ["Al", 0.8659, 0.9296, 0.9287], ["O", 0.2697, 0.6591, 0.689], ["B", 0.9149, 0.4885, 0.6653], ["O", 0.8932, 0.1255, 0.794], ["O", 0.9712, 0.2019, 0.5198], ["O", 0.4984, 0.5187, 0.6617], ["O", 0.1725, 0.2063, 0.6719], ["O", 0.9243, 0.6083, 0.6641], ["O", 0.1634, 0.9898, 0.8842], ["B", 0.7215, 0.1027, 0.6952], ["Al", 0.549, 0.9789, 0.8586], ["O", 0.7708, 0.0489, 0.496], ["B", 0.967, 0.8042, 0.5355], ["O", 0.7477, 0.7279, 0.7873], ["B", 0.0295, 0.9746, 0.8806], ["B", 0.5, 0.0643, 0.502], ["O", 0.8729, 0.4232, 0.5551], ["Al", 0.0164, 0.9126, 0.7216], ["O", 0.888, 0.882, 0.9843], ["O", 0.1997, 0.7206, 0.4607], ["O", 0.9806, 0.5787, 0.8882], ["O", 0.6623, 0.2381, 0.8117], ["O", 0.0328, 0.6978, 0.9643], ["O", 0.059, 0.7022, 0.5392], ["O", 0.5861, 0.1513, 0.5143], ["B", 0.3766, 0.9421, 0.6528], ["O", 0.1788, 0.2499, 0.4583], ["O", 0.5693, 0.3291, 0.6241], ["Al", 0.2833, 0.9986, 0.7368], ["Al", 0.0273, 0.2249, 0.4684], ["Al", 0.3625, 0.727, 0.7761], ["O", 0.5435, 0.5661, 0.8096], ["B", 0.547, 0.573, 0.7684], ["O", 0.4946, 0.1331, 0.6039], ["O", 0.0893, 0.219, 0.7816], ["O", 0.4648, 0.6497, 0.5189], ["O", 0.7033, 0.1871, 0.5917], ["Al", 0.2787, 0.9017, 0.9115], ["O", 0.0069, 0.3205, 0.8758], ["O", 0.7519, 0.0323, 0.9568], ["O", 0.956, 0.2651, 0.9597], ["O", 0.285, 0.4044, 0.6259], ["O", 0.6249, 0.6228, 0.9855], ["O", 0.8523, 0.0332, 0.573], ["O", 0.5037, 0.3695, 0.8646], ["Al", 0.1403, 0.6217, 0.4958], ["B", 0.9307, 0.4587, 0.7829], ["O", 0.0239, 0.4878, 0.8079], ["O", 0.7045, 0.0797, 0.7348], ["O", 0.3724, 0.959, 0.6911], ["O", 0.8725, 0.8717, 0.4344], ["B", 0.6921, 0.1417, 0.4907], ["O", 0.3278, 0.1594, 0.7389], ["O", 0.6801, 0.6398, 0.8881], ["O", 0.5147, 0.0343, 0.4608], ["Al", 0.3816, 0.5474, 0.6978], ["O", 0.9504, 0.0589, 0.9054], ["Al", 0.4444, 0.4373, 0.6191], ["O", 0.804, 0.421, 0.6655], ["B", 0.0923, 0.6931, 0.5833], ["O", 0.4833, 0.8239, 0.7819], ["Al", 0.8905, 0.2696, 0.6618], ["O", 0.9029, 0.3359, 0.7734], ["O", 0.2621, 0.5506, 0.5239], ["O", 0.6531, 0.5742, 0.7461], ["O", 0.3868, 0.3657, 0.987], ["O", 0.4341, 0.5965, 0.7477], ["O", 0.8516, 0.7806, 0.5476], ["O", 0.6899, 0.734, 0.4656], ["O", 0.1311, 0.0253, 0.7116], ["O", 0.0415, 0.5218, 0.469], ["O", 0.1609, 0.6012, 0.5966], ["O", 0.8967, 0.8799, 0.6877], ["Al", 0.2678, 0.0374, 0.8455], ["B", 0.802, 0.9116, 0.6612], ["Al", 0.7662, 0.8842, 0.5771], ["Al", 0.6371, 0.3668, 0.6762], ["O", 0.2899, 0.6571, 0.8181], ["O", 0.4202, 0.014, 0.5284], ["B", 0.5869, 0.2105, 0.6058], ["O", 0.2438, 0.4692, 0.8556], ["O", 0.2941, 0.9589, 0.96], ["O", 0.5832, 0.1086, 0.8858], ["B", 0.2076, 0.7472, 0.7082], ["Al", 0.9209, 0.0413, 0.5133], ["B", 0.788, 0.4884, 0.5406], ["Al", 0.2287, 0.4692, 0.5764], ["B", 0.9571, 0.0081, 0.8012], ["O", 0.4106, 0.595, 0.8781], ["O", 0.9102, 0.2231, 0.6062], ["B", 0.8171, 0.1412, 0.5906], ["O", 0.3806, 0.9197, 0.6148], ["O", 0.7232, 0.4407, 0.8648], ["O", 0.7007, 0.5511, 0.5278], ["B", 0.3139, 0.5801, 0.8488], ["O", 0.9612, 0.9299, 0.7697], ["O", 0.8609, 0.5491, 0.7644], ["O", 0.7502, 0.8359, 0.91], ["Al", 0.4843, 0.9905, 0.577], ["Al", 0.2471, 0.1963, 0.7868], ["O", 0.3761, 0.372, 0.4328], ["Al", 0.6283, 0.8245, 0.8018], ["O", 0.0139, 0.4, 0.6647], ["Al", 0.0645, 0.4561, 0.858], ["Al", 0.1856, 0.3635, 0.6667], ["O", 0.5961, 0.8182, 0.859], ["O", 0.7989, 0.4971, 0.9513]]}, "definitions": "The barrier for holes is the channel's valence edge less the insulator's, and that for electrons is the insulator's conduction edge less the channel's. By our own rule, the glass's valence edge passes over one filled level for every 20 anions, which in oxides usually puts it 0.2 to 0.7 eV under the highest, and with nitrogen can put it further. Its conduction edge passes over up to as many empty levels that are spread over fewer than ten atoms.", "run_times": ["r²SCAN and HSE06 on the channel's crystal in our DFT code (8 atoms): 26 s on 16 vCPUs (Intel Xeon).", "melt, quench and vibrations of the glass with PET-MAD, 6 runs (125 atoms): 1,230 to 2,895 s each on 4 vCPUs (AMD EPYC, Intel Xeon).", "r²SCAN relaxation of the glass in our DFT code, 6 runs (125 atoms): 151 to 278 s each on 16 vCPUs (AMD EPYC).", "levels of the glass in our DFT code, once with HSE06 and twice with dielectric-dependent PBE0, 6 runs (125 atoms): 172 to 465 s each on 16 vCPUs (AMD EPYC, Intel Xeon).", "melt and quench of the insulator on the channel with PET-MAD, 10 runs (244 atoms): 619 to 1,450 s each on 16 vCPUs (AMD EPYC, Intel Xeon).", "r²SCAN relaxation of the stack in our DFT code, 10 runs (244 atoms): 80 to 220 s each on 16 vCPUs (AMD EPYC, Intel Xeon)."]}